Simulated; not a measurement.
{"material": "amorphous Si₃N₄", "defect": "Hf in place of Si", "method": "These results are calculated by density functional theory, in the hybrid HSE06 unless a key names another functional. The film is modelled by 6 periodic cells, with no surface, which were chosen from 32 for a low energy, a wide gap and few dangling bonds. First learned NEP potentials quenched them from the melt at about 20 K/ps and a chosen density, with springs against gas molecules, and the learned PET-MAD-S 1.6 annealed those. r²SCAN then aged each by keeping whichever of over 100 local disturbances lowered it, and r²SCAN+rVV10 relaxed it to zero stress. Plain r²SCAN then relaxed its atoms once more. Each site is a random Si atom of a cell. The film only relaxes about the defect, and isn't melted or annealed with it, so an impurity that was there during growth may be bonded otherwise. Our plane-wave PAW DFT code relaxed each charge at fixed volume and spin, first in r²SCAN (500 eV) from distorted starts and from the neighbouring charges' structures, and then in HSE06 (450 eV) from the best of those, at Γ. Spin–orbit coupling and zero-point motion are left out. Charged cells have Kumagai and Oba's correction, and vertical levels that of Gake et al., both in our own code, with the film's dielectric constants from perturbation theory in r²SCAN, at Γ in one to three of its cells.", "known_error": "In our tests, mostly on vacancies, H and main-group guests in oxides and nitrides, a site's thermodynamic level in HSE06 moved by 0.05 eV in VASP at the same structures (root mean square), by 0.2 in a cell four times as large, and by 0.2 with 60% more starts, which moved a mean of six sites by 0.1. Most hardly moved, and a few by 1 eV or more. Those starts moved HSE06's vertical levels by 0.4 eV, and formation energies in both HSE06 and r²SCAN by 0.2, apart from two sites in Si₃N₄. Where we compared them, HSE06's gaps of such cells lay from about 1.5 eV under measured ones (SiO₂ and AlN) to about 1 over (Nb₂O₅), so whether a level near an edge is in a real film's gap isn't settled.", "check_against_measurements": "We found no measured level of an identified defect in an amorphous nitride. In HSE06, eleven vertical levels in amorphous oxides were 0.9 eV from measured absorption, photoemission and detrapping energies (root mean square), which misses our bar of 0.6, though an absorption also has the attraction that these leave out. The error in a change was 1.2 eV, against 2.1 for predicting none. HSE06's thermodynamic levels in two silicate glasses failed against redox potentials in melts: under 80% of pairs were in order, and changes were worse than predicting none. A melt compensates each charge and these cells don't, and the errors follow the defect's charge, by about 1 eV for each unit.", "definitions": "A level is the Fermi level at which two relaxed charges are equal in energy, whatever barrier lies between them. A vertical level keeps the atoms of its first charge, and has no attraction between electron and hole. Each method's edges are its own highest filled and lowest empty levels of the same cell with nothing added. They can be tail states, and they and the film's own traps can lie on the miscoordinated atoms that a fast quench leaves. U is the level at which a charge gains an electron less that at which it loses one. It is given only at sites where every carrier is on or beside the defect, and the spin on the Hf changes in both steps with no bond between anions made or broken, so its mean needn't be the difference of the mean levels. A carrier counts as spread if under about half of it lies in a sphere of 15 atoms' volume. So small a cell can't hold a shallow, hydrogen-like state. A state with no unpaired electron is spin-restricted. Each method has its own state of each charge, which is the lowest that it found, except that one with a spread carrier has to be 0.7 eV lower to count, and one with a carrier trapped elsewhere 0.5 eV. Charges that weren't tried can be lower, as the film itself can trap further carriers. A bond is any contact within 0.45 Å of the covalent radii's sum that no third atom bridges at over 80°. Formation energies have the Fermi level at the method's own valence edge, and exchange atoms with hcp Hf and Si. They leave out what the glass itself gained, where undoing the defect shows a gain. If the Hf held all the change, its formal valence would be the charge plus 4.", "charges_tried": ["+1", "0", "−1"], "sites": 6, "levels": [{"charges": "+1/0", "above_valence_edge_in_hse06_ev": {"mean": 0.49, "standard_deviation": 0.54, "sites": 6}, "below_conduction_edge_in_hse06_ev": {"mean": 3.72, "standard_deviation": 0.58, "sites": 6}, "above_valence_edge_by_site_in_hse06_ev": [0.91, -0.1, 1.37, 0.2, 0.27, 0.29], "above_valence_edge_where_all_carriers_are_on_or_beside_the_defect_in_hse06_ev": {"mean": 0.12, "standard_deviation": 0.2, "sites": 3}, "above_valence_edge_in_r2scan_ev": {"mean": 0.05, "standard_deviation": 0.45, "sites": 6}, "notes_on_hse06": ["At 3 of the 6 sites a carrier lies mainly on the film's atoms beyond the defect's first neighbours at charge +1, in a trap that the film has anyway or that the defect made.", "At 3 of the 6 sites the spin changes on the atoms beside the Hf, and hardly on the Hf itself.", "At 1 of the 6 sites it lies below the valence edge, so charge +1 is at best metastable."]}, {"charges": "0/−1", "above_valence_edge_in_hse06_ev": {"mean": 3.11, "standard_deviation": 0.35, "sites": 6}, "below_conduction_edge_in_hse06_ev": {"mean": 1.1, "standard_deviation": 0.38, "sites": 6}, "above_valence_edge_by_site_in_hse06_ev": [2.92, 3.56, 2.96, 2.6, 3.36, 3.25], "above_valence_edge_where_all_carriers_are_on_or_beside_the_defect_in_hse06_ev": {"mean": 3.11, "standard_deviation": 0.21, "sites": 2}, "above_valence_edge_in_r2scan_ev": {"mean": 2.58, "standard_deviation": 0.41, "sites": 6}, "notes_on_hse06": ["At 4 of the 6 sites a carrier lies mainly on the film's atoms beyond the defect's first neighbours at charge −1, in a trap that the film has anyway or that the defect made."]}], "vertical_levels": [{"from_charge": "+1", "to_charge": "0", "above_valence_edge_in_hse06_ev": {"mean": 1.09, "standard_deviation": 0.23, "sites": 3}, "below_conduction_edge_in_hse06_ev": {"mean": 3.15, "standard_deviation": 0.43, "sites": 3}, "above_valence_edge_by_site_in_hse06_ev": [null, 0.85, null, 1.13, 1.3, null], "notes_on_hse06": ["At 3 of the 6 sites there is no value, as a carrier lay away from the defect, the orbital nearest the gap wasn't the defect's, the changed state wasn't found on it, or a calculation failed. The mean leaves such sites out."]}, {"from_charge": "0", "to_charge": "−1", "above_valence_edge_in_hse06_ev": {"mean": 3.57, "sites": 1}, "below_conduction_edge_in_hse06_ev": {"mean": 0.61, "sites": 1}, "above_valence_edge_by_site_in_hse06_ev": [null, null, 3.57, null, null, null], "notes_on_hse06": ["At 5 of the 6 sites there is no value, as a carrier lay away from the defect, the orbital nearest the gap wasn't the defect's, the changed state wasn't found on it, or a calculation failed. The mean leaves such sites out."]}, {"from_charge": "−1", "to_charge": "0", "above_valence_edge_in_hse06_ev": {"mean": 2.01, "standard_deviation": 0.44, "sites": 2}, "below_conduction_edge_in_hse06_ev": {"mean": 2.04, "standard_deviation": 0.25, "sites": 2}, "above_valence_edge_by_site_in_hse06_ev": [null, null, 2.32, null, null, 1.7], "notes_on_hse06": ["At 4 of the 6 sites there is no value, as a carrier lay away from the defect, the orbital nearest the gap wasn't the defect's, the changed state wasn't found on it, or a calculation failed. The mean leaves such sites out."]}], "states_in_hse06": [{"charge": "+1", "sites_by_where_its_carriers_lie": {"some trapped elsewhere in the film": 3, "on or beside the defect": 3}, "sites_where_it_is_the_lowest_of_the_charges_tried_somewhere_in_the_gap": 5, "sites_by_unpaired_electrons": {"1": 6}, "sites_by_element_with_most_spin": {"N": 6}, "the_guests_spin_and_bonds_are_of": "the 3 of these sites with no carrier elsewhere", "spin_on_the_added_Hf_where_the_state_has_unpaired_electrons": {"mean": -0.01, "standard_deviation": 0.0, "sites": 3}, "bonds_of_the_added_Hf": {"N": {"mean_number": 5.7, "mean_length_angstrom": 2.21}}, "formation_energy_in_r2scan_ev": {"mean": 0.05, "standard_deviation": 1.14, "sites": 6}}, {"charge": "0", "sites_where_it_is_the_lowest_of_the_charges_tried_somewhere_in_the_gap": 6, "sites_by_unpaired_electrons": {"0": 6}, "bonds_of_the_added_Hf": {"N": {"mean_number": 5.0, "mean_length_angstrom": 2.15}}, "formation_energy_in_r2scan_ev": {"mean": 0.1, "standard_deviation": 1.03, "sites": 6}}, {"charge": "−1", "sites_by_where_its_carriers_lie": {"some trapped elsewhere in the film": 4, "on or beside the defect": 2}, "sites_where_it_is_the_lowest_of_the_charges_tried_somewhere_in_the_gap": 6, "sites_by_unpaired_electrons": {"1": 6}, "sites_by_element_with_most_spin": {"Si": 5, "Hf": 1}, "the_guests_spin_and_bonds_are_of": "the 2 of these sites with no carrier elsewhere", "spin_on_the_added_Hf_where_the_state_has_unpaired_electrons": {"mean": 0.43, "standard_deviation": 0.34, "sites": 2}, "bonds_of_the_added_Hf": {"N": {"mean_number": 5.0, "mean_length_angstrom": 2.23}}, "formation_energy_in_r2scan_ev": {"mean": 2.67, "standard_deviation": 1.19, "sites": 6}}], "film": {"cells": 6, "atoms_in_a_cell": {"N": 64, "Si": 48}, "atoms_of_all_its_cells_by_number_of_bonds_in_r2scan": {"N": {"2": 9, "3": 355, "4": 20}, "Si": {"4": 277, "5": 11}}, "density_in_r2scan_rvv10_g_per_cm3": 3.07, "static_dielectric_constant_in_r2scan": 8.51, "electronic_dielectric_constant_in_r2scan": 4.21, "gap_in_hse06_ev": 4.21, "gap_in_r2scan_ev": 3.29, "cells_found_to_trap_one_hole_stably_with_nothing_added_in_hse06": "6 of 6", "level_of_that_hole_above_valence_edge_in_hse06_ev": {"mean": 0.37, "standard_deviation": 0.08, "sites": 6}, "cells_found_to_trap_one_electron_stably_with_nothing_added_in_hse06": "6 of 6", "level_of_that_electron_above_valence_edge_in_hse06_ev": {"mean": 3.05, "standard_deviation": 0.23, "sites": 6}}, "run_times": ["a batch of r²SCAN relaxations in our DFT code, 74 runs (112 atoms): 10 to 486 s each on 16 vCPUs (AMD EPYC).", "a batch of HSE06 relaxations in our DFT code, 32 runs (112 atoms): 21 to 490 s each on 16 vCPUs (AMD EPYC).", "a batch of HSE06 single points in our DFT code, 5 runs (112 atoms): 24 to 98 s each on 16 vCPUs (AMD EPYC)."]}